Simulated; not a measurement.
{"material": "amorphous SiO₂/largely crystalline HfO₂ with an oxide layer of 50% Ga and 50% V", "family": "dipole layers between amorphous silica and largely crystalline hafnia", "design": {"dopant": "V", "codopant": "Ga", "share": 50}, "added_cations_1e14_per_cm2": {"Ga": 3.63, "V": 3.63}, "method": "Learned potentials made this structure. NEP89 quenched the two films, and PET-MAD relaxed them, and then, with every mass set to 25 u, melted the middle of the stack at 5000 K, held it at 3200 K for 4.5 ps, cooled it to 1400 K in 9 ps and then to 100 K, and relaxed it. r²SCAN at 500 eV (PAW, Γ point, dipole correction) then relaxed it for up to 12 steps, towards 0.12 eV/Å. Atoms tagged 0 stayed where the potentials put them, and those tagged 2 moved as one body. The undoped stacks' and crystalline oxides' values were calculated beforehand in the DFT code, with the same PAW files. A threshold shift is the vacuum step of a blank, which is the same stack with a layer of HfO₂, less this stack's.", "check_against_measurements": "This method missed its check: for six elements, differences between mean shifts were 0.32 V off, where 0.25 was allowed and predicting no change gives 0.44. That supports a large change's direction, and not its size. The other quantities are unchecked. No measured shift was compared for Ga. No measured shift was compared for V.", "limits": "There is no silicon channel, gate metal or fixed charge, and the layer was put at the interface by hand. The potentials have no explicit long-range electrostatics. PET-MAD's energies favour large dipoles more than r²SCAN's do, so it probably exaggerates differences between layers. The slab's free faces can set its gap. The melt's height is fixed by an assumed volume for each oxide, which the added thickness mostly repeats.", "note": "This is one small glass. Its step scatters from glass to glass by 0.6 to 1.2 V, depending on the layer, so only the mean of many is a prediction. A state's shares are as the DFT code divides it among the atoms, and another division would give other shares.", "zero_of_the_shifts": "The blank only adds HfO₂ to HfO₂, which should shift nothing, yet its vacuum step lies 0.26 ± 0.05 V from that of the stack with no layer, for an unknown cause. So the zero of these shifts is unsure by about that much, and those from the blank were mostly more negative than the measured ones. This layer's mean shift is negative from the blank and positive from the stack with no layer, so the calculation doesn't show which way it moves a threshold.", "threshold_shift_of_all_cells_V": {"mean": -0.063, "standard_error": 0.073, "cells": 124, "mean_from_the_stack_with_no_layer": 0.216}, "r2SCAN": {"vacuum_step_hafnia_less_silica_eV": -1.794, "slab_gap_eV": 1.845, "highest_filled_state_shares": {"O": 0.93, "Si": 0.07, "Hf": 0.0, "V": 0.0, "Ga": 0.0}, "lowest_empty_state_shares": {"O": 0.28, "Si": 0.0, "Hf": 0.04, "V": 0.67, "Ga": 0.01}, "threshold_shift_V": 0.377, "largest_force_left_eV_per_angstrom": 0.087, "dopants": {"Ga": {"effective_coordination_number": 3.8, "oxygen_bond_angstrom": 1.831, "share_of_its_oxygens_on_Si": 0.44, "share_of_its_oxygens_on_Hf": 0.5}, "V": {"effective_coordination_number": 3.82, "oxygen_bond_angstrom": 1.72, "share_of_its_oxygens_on_Si": 0.18, "share_of_its_oxygens_on_Hf": 0.65}}, "Si_O_Si_bridges": 41, "oxygens_on_one_Si": 13, "O_O_bonds": 0}, "structure_from_the_learned_potentials": {"cell_angstrom": [10.5, 10.5, 30.0], "elements": "O O O O O O Si O O O O O Si Si O O Si O O Si O O Si Si O O O Si O Si Si O O O O O Si O O O Si O O Si Si Si O Si Si Si Si Si O O Si Si O O O O O Si O O Si O O O O O O O Hf O Hf Hf O Hf Hf Hf O Hf O O O O O O O Hf Hf O Hf Hf O O O O Hf O O O Hf O O O O Hf O O O O O Hf O O O Hf Hf Hf O Hf O O O Hf Hf O O O O O O O O O O Hf Hf O O O Hf O V O Ga O O O V V O O O O O O O Ga O Ga O O V O Ga O", "tags": "110111010000111101000011111101010110011010100010111110011111100110000001211121212222122121212111212211212112111221112111122221221122122221211122111111111111111111111111", "positions_angstrom": [[9.05, 6.044, 12.743], [4.22, 0.256, 11.104], [5.738, 10.232, 6.612], [4.127, 6.322, 14.104], [10.478, 9.016, 11.9], [4.385, 2.266, 13.409], [6.43, 6.566, 7.84], [1.422, 6.711, 12.1], [1.25, 0.537, 7.725], [0.655, 1.933, 5.604], [3.642, 8.702, 7.05], [6.142, 5.999, 9.362], [3.127, 1.505, 14.086], [4.636, 6.072, 9.987], [10.073, 1.333, 9.388], [4.436, 8.544, 12.724], [0.728, 7.141, 8.241], [2.233, 1.758, 9.819], [9.621, 7.134, 5.694], [8.644, 1.46, 8.579], [10.139, 5.967, 7.998], [3.02, 0.403, 5.932], [4.678, 3.534, 8.718], [8.987, 4.367, 13.164], [8.22, 8.586, 12.936], [8.982, 3.276, 11.972], [9.564, 10.42, 14.148], [7.955, 7.105, 13.525], [0.461, 9.756, 5.499], [4.873, 6.983, 12.85], [0.999, 1.764, 8.761], [3.885, 4.768, 9.38], [2.16, 6.698, 7.588], [0.819, 7.49, 9.791], [6.733, 2.013, 12.346], [4.944, 6.432, 7.125], [1.363, 0.512, 6.108], [7.819, 2.186, 9.838], [8.209, 6.88, 15.089], [7.773, 0.113, 8.353], [3.774, 1.154, 9.852], [8.379, 9.39, 6.182], [6.456, 6.802, 13.05], [7.14, 9.61, 7.24], [4.124, 10.233, 6.989], [3.674, 7.267, 7.761], [2.771, 0.143, 13.25], [10.28, 2.947, 6.589], [1.119, 8.046, 11.259], [9.273, 9.786, 12.648], [3.482, 9.727, 12.113], [8.075, 1.988, 11.45], [8.769, 0.533, 11.75], [0.056, 8.493, 7.645], [9.87, 8.713, 6.193], [5.889, 1.651, 13.69], [0.015, 4.411, 13.844], [2.404, 9.005, 11.179], [1.892, 2.508, 14.294], [6.459, 6.792, 18.561], [9.125, 6.439, 18.063], [9.252, 5.818, 6.642], [8.962, 2.128, 7.127], [4.51, 6.104, 11.559], [4.527, 6.238, 15.673], [9.746, 4.379, 5.998], [3.961, 7.389, 9.356], [6.796, 8.162, 7.903], [7.65, 5.815, 7.047], [4.055, 0.388, 8.483], [0.745, 3.134, 7.905], [4.751, 2.446, 9.888], [5.19, 6.748, 22.971], [5.094, 3.962, 19.911], [5.391, 0.31, 19.135], [7.588, 7.447, 16.94], [5.189, 2.864, 24.444], [6.913, 8.136, 20.185], [3.44, 4.16, 24.074], [5.06, 9.578, 15.542], [1.69, 2.865, 24.446], [6.941, 9.411, 24.072], [10.44, 0.381, 22.686], [6.94, 2.91, 22.49], [3.626, 0.942, 15.56], [5.192, 8.116, 24.442], [5.19, 0.056, 24.496], [3.062, 6.24, 16.416], [3.438, 2.909, 22.489], [2.046, 5.142, 17.817], [3.44, 9.411, 24.072], [7.869, 8.885, 18.377], [6.938, 4.16, 24.074], [0.121, 2.993, 20.252], [3.656, 1.472, 18.758], [7.62, 4.549, 19.643], [3.44, 0.382, 22.682], [5.254, 4.858, 16.056], [8.688, 6.746, 22.972], [10.443, 8.161, 22.485], [9.593, 3.184, 18.409], [8.75, 1.934, 20.738], [10.44, 9.408, 24.073], [1.716, 1.839, 20.929], [3.441, 5.633, 22.685], [10.264, 4.999, 19.873], [10.274, 9.137, 19.281], [1.689, 6.746, 22.97], [6.974, 1.657, 18.771], [1.225, 7.037, 18.127], [5.557, 7.499, 16.025], [8.69, 8.115, 24.443], [8.689, 0.057, 24.501], [6.886, 2.861, 20.38], [7.781, 4.519, 16.952], [8.597, 7.154, 20.781], [10.441, 2.908, 22.492], [8.593, 0.338, 18.98], [10.356, 6.982, 19.792], [3.426, 2.758, 20.347], [2.118, 3.074, 16.868], [5.191, 1.497, 22.971], [3.441, 8.16, 22.487], [1.69, 5.306, 24.497], [5.189, 5.306, 24.499], [1.6, 8.042, 16.322], [1.69, 1.496, 22.974], [8.691, 2.866, 24.447], [2.035, 3.877, 19.459], [7.155, 10.144, 20.265], [8.686, 5.306, 24.5], [6.938, 5.632, 22.684], [5.262, 6.815, 20.888], [6.943, 8.161, 22.486], [1.689, 8.115, 24.441], [6.942, 0.384, 22.684], [1.691, 0.056, 24.499], [3.4, 7.77, 20.357], [10.439, 4.16, 24.076], [0.814, 7.274, 14.799], [4.916, 8.991, 19.738], [1.613, 6.934, 20.851], [8.692, 1.498, 22.975], [10.438, 5.633, 22.686], [8.754, 4.665, 18.322], [5.702, 0.06, 13.924], [5.286, 5.659, 19.333], [5.192, 1.623, 20.847], [7.71, 4.328, 14.064], [0.13, 1.108, 19.204], [0.812, 3.43, 15.465], [8.978, 9.989, 15.773], [10.032, 8.855, 16.404], [1.739, 10.238, 17.471], [5.145, 3.36, 7.29], [3.56, 6.219, 19.008], [8.858, 0.654, 17.002], [3.238, 8.814, 15.636], [10.084, 2.499, 15.722], [0.463, 6.185, 13.479], [0.57, 4.898, 16.454], [6.733, 3.916, 15.524], [7.419, 9.267, 15.769], [6.451, 2.202, 15.103], [1.106, 10.173, 19.096], [5.346, 10.343, 17.276], [2.807, 1.383, 17.111], [2.325, 9.563, 20.085]]}, "structure_after_r2SCAN": {"cell_angstrom": [10.5, 10.5, 30.0], "elements": "O O O O O O Si O O O O O Si Si O O Si O O Si O O Si Si O O O Si O Si Si O O O O O Si O O O Si O O Si Si Si O Si Si Si Si Si O O Si Si O O O O O Si O O Si O O O O O O O Hf O Hf Hf O Hf Hf Hf O Hf O O O O O O O Hf Hf O Hf Hf O O O O Hf O O O Hf O O O O Hf O O O O O Hf O O O Hf Hf Hf O Hf O O O Hf Hf O O O O O O O O O O Hf Hf O O O Hf O V O Ga O O O V V O O O O O O O Ga O Ga O O V O Ga O", "tags": "110111010000111101000011111101010110011010100010111110011111100110000001211121212222122121212111212211212112111221112111122221221122122221211122111111111111111111111111", "positions_angstrom": [[9.008, 6.05, 12.773], [4.203, 0.245, 11.104], [5.738, 10.232, 6.612], [4.1, 6.318, 14.104], [10.446, 9.006, 11.92], [4.324, 2.257, 13.409], [6.43, 6.566, 7.84], [1.411, 6.724, 12.11], [1.25, 0.537, 7.725], [0.655, 1.933, 5.604], [3.642, 8.702, 7.05], [6.142, 5.999, 9.362], [3.074, 1.485, 14.085], [4.635, 6.067, 9.981], [10.073, 1.33, 9.386], [4.387, 8.527, 12.705], [0.728, 7.141, 8.241], [2.233, 1.756, 9.817], [9.621, 7.134, 5.694], [8.644, 1.46, 8.579], [10.139, 5.967, 7.998], [3.02, 0.403, 5.932], [4.772, 3.534, 8.752], [8.949, 4.367, 13.17], [8.201, 8.593, 12.988], [8.929, 3.272, 11.985], [9.557, 10.42, 14.175], [7.914, 7.109, 13.557], [0.461, 9.756, 5.499], [4.841, 6.976, 12.843], [0.999, 1.764, 8.761], [3.908, 4.748, 9.376], [2.16, 6.698, 7.588], [0.786, 7.479, 9.797], [6.683, 1.989, 12.336], [4.944, 6.432, 7.125], [1.363, 0.512, 6.108], [7.817, 2.181, 9.844], [8.128, 6.884, 15.127], [7.773, 0.113, 8.353], [3.769, 1.151, 9.852], [8.379, 9.39, 6.182], [6.424, 6.816, 13.054], [7.14, 9.61, 7.24], [4.124, 10.233, 6.989], [3.674, 7.267, 7.761], [2.73, 0.126, 13.242], [10.28, 2.947, 6.589], [1.088, 8.047, 11.258], [9.254, 9.787, 12.675], [3.446, 9.719, 12.098], [8.04, 1.976, 11.457], [8.741, 0.528, 11.775], [0.056, 8.493, 7.645], [9.87, 8.713, 6.193], [5.828, 1.632, 13.672], [-0.016, 4.4, 13.834], [2.36, 9.019, 11.158], [1.819, 2.458, 14.308], [6.378, 6.834, 18.586], [9.025, 6.413, 18.083], [9.252, 5.818, 6.642], [8.962, 2.128, 7.127], [4.507, 6.082, 11.556], [4.485, 6.245, 15.677], [9.746, 4.379, 5.998], [3.961, 7.389, 9.356], [6.796, 8.162, 7.903], [7.65, 5.815, 7.047], [4.055, 0.388, 8.483], [0.745, 3.134, 7.905], [4.762, 2.427, 9.903], [5.106, 6.81, 23.012], [5.005, 3.993, 19.976], [5.294, 0.33, 19.163], [7.516, 7.482, 16.976], [5.105, 2.926, 24.486], [6.837, 8.172, 20.223], [3.355, 4.222, 24.116], [4.976, 9.586, 15.558], [1.606, 2.927, 24.488], [6.857, 9.474, 24.113], [10.356, 0.444, 22.727], [6.855, 2.973, 22.531], [3.573, 0.931, 15.566], [5.108, 8.179, 24.484], [5.105, 0.119, 24.538], [3.021, 6.236, 16.419], [3.354, 2.972, 22.531], [2.007, 5.128, 17.808], [3.356, 9.473, 24.113], [7.804, 8.915, 18.407], [6.853, 4.223, 24.116], [0.038, 3.014, 20.301], [3.568, 1.489, 18.779], [7.508, 4.557, 19.635], [3.356, 0.445, 22.724], [5.227, 4.874, 16.067], [8.604, 6.809, 23.014], [10.359, 8.223, 22.527], [9.545, 3.174, 18.45], [8.664, 1.984, 20.787], [10.356, 9.47, 24.115], [1.639, 1.881, 20.973], [3.357, 5.695, 22.726], [10.16, 4.992, 19.941], [10.216, 9.1, 19.241], [1.605, 6.809, 23.011], [6.884, 1.664, 18.805], [1.139, 6.988, 18.13], [5.491, 7.517, 16.038], [8.606, 8.178, 24.484], [8.605, 0.12, 24.543], [6.798, 2.875, 20.412], [7.725, 4.431, 16.965], [8.524, 7.195, 20.811], [10.356, 2.97, 22.534], [8.51, 0.364, 19.002], [10.275, 6.959, 19.81], [3.337, 2.781, 20.372], [2.088, 3.083, 16.863], [5.107, 1.56, 23.013], [3.357, 8.222, 22.529], [1.605, 5.368, 24.539], [5.105, 5.369, 24.54], [1.531, 8.015, 16.328], [1.606, 1.559, 23.015], [8.607, 2.928, 24.488], [1.961, 3.895, 19.468], [7.09, 10.166, 20.306], [8.602, 5.369, 24.542], [6.854, 5.695, 22.726], [5.191, 6.83, 20.925], [6.859, 8.224, 22.528], [1.605, 8.177, 24.482], [6.858, 0.447, 22.725], [1.606, 0.118, 24.541], [3.323, 7.778, 20.386], [10.355, 4.223, 24.117], [0.764, 7.251, 14.801], [4.837, 9.029, 19.823], [1.53, 6.971, 20.881], [8.608, 1.56, 23.016], [10.353, 5.695, 22.728], [8.671, 4.643, 18.332], [5.629, 0.044, 13.923], [5.233, 5.678, 19.369], [5.107, 1.65, 20.879], [7.689, 4.328, 14.09], [0.049, 1.087, 19.284], [0.754, 3.429, 15.454], [8.934, 9.994, 15.79], [9.962, 8.828, 16.406], [1.656, 10.263, 17.463], [5.358, 3.405, 7.365], [3.502, 6.235, 19.029], [8.843, 0.648, 17.038], [3.161, 8.807, 15.652], [10.014, 2.513, 15.717], [0.433, 6.178, 13.465], [0.521, 4.883, 16.454], [6.674, 3.896, 15.516], [7.364, 9.302, 15.792], [6.393, 2.187, 15.082], [1.021, 10.164, 19.087], [5.236, 10.306, 17.319], [2.742, 1.387, 17.113], [2.246, 9.566, 20.071]]}, "run_times": ["melt and quench of 2 cells with the learned potential PET-MAD, 64 runs (168 atoms): 2,579 to 6,578 s each on 4 vCPUs (AMD EPYC, Intel Xeon).", "r²SCAN relaxation, 128 runs (168 atoms): 126 to 1,663 s each on 16 vCPUs (AMD EPYC, Intel Xeon).", "HSE06 single point, 4 runs (168 atoms): 616 to 1,709 s each on 16 vCPUs (AMD EPYC, Intel Xeon)."]}